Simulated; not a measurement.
{"formula": "Co3Ga", "space_group": "I4/mmm", "property": "magnetic ground state among collinear orders", "method": {"name": "r²SCAN", "program": "dft", "known_error": "On metals of V to Ni other than oxides and halides in our tests, it told rightly whether a magnet has a net moment or is an antiferromagnet in 82 of 96, made strong magnets' net moments 14% too large on average, and gave moments to 13 of 22 that have no magnetic order. Its competing phases and elements may have used any of our builds. Put on one zero, their energies agreed within 0.13 meV per atom in nine of ten, but about one magnetic run in fifty ended in another state."}, "notes": ["The moments are spins alone, and a site's is that within a sphere whose radius is about 0.4 of its atom's shortest bond.", "A label such as Co1 counts that element's sites, in the structure's order.", "Moments that are too large can reverse the polarisation's sign, as they do in iron.", "r²SCAN puts the magnetic metals Cr, Fe and Co too low in energy beside many of their compounds, so one that has been made can seem unstable, most of all where that element is among its competing phases.", "In our tests r²SCAN made most magnetic metals' net moments too large, a few by over half. A weak moment can be several times too large, and even a large one may not be real."], "caution": "Some of these results are doubtful; see the notes after them.", "values": {"magnetic_order": "ferromagnetic", "kind_of_order_is_decided_in_this_method": true, "net_moment_μB_per_formula_unit": 4.94, "magnetisation_T": 1.24, "site_moments_μB": {"Co1": 1.8, "Co2": 1.7, "Ga": -0.04}, "spin_polarisation_at_fermi_level_percent": -42, "list_of_orders": [{"order": "parallel spins", "energy_meV_per_magnetic_atom": 0}, {"order": "spins opposed in 1/4 of the Co1–Co2 pairs at 2.52 Å and 1/4 of the Co2–Co2 pairs at 2.58 Å", "energy_meV_per_magnetic_atom": 92}, {"order": "spins opposed in 1/4 of the Co1–Co2 pairs at 2.52 Å and half of the Co2–Co2 pairs at 2.58 Å", "energy_meV_per_magnetic_atom": 112}]}, "structure": {"cell": {"a": 3.628, "c": 7.035}, "sites": [["Co", "2a", 0, 0, 0], ["Co", "4d", 0, 0.5, 0.25], ["Ga", "2b", 0, 0, 0.5]], "relaxed_in": "r²SCAN", "starting_structure": "a calculated one from the Alexandria database"}, "ground_state": {"method": "r²SCAN", "program": "dft", "energy_above_hull_meV_per_atom": 49}, "notes_on_the_results": {"notes": ["By their coarse meshes of k-points, the list's energies can be several meV off.", "The polarisation is averaged over about 0.1 eV, and is negative since it favours the minority spin.", "Another structure of this formula, one built by analogy with a form of Fe₃Ga, in space group Fm-3m, lies 38 meV per atom below the crystal.", "This is the lowest state found from 11 collinear starts. The list's distances and energies, per Co, are from rougher runs with fewer k-points, on the structure relaxed from parallel spins. One opposed order ends in a cell of another shape, which differs from this one by a strain of up to 22%, and lies 21 meV per Co above this state. That isn't a coupling of the spins. An order that turns over less often, as with two layers up and two down, or unevenly, as with one spin in four, lies closer to parallel spins, at +21 meV per Co with the full k-points, but isn't counted as the best other state. The list leaves out further states, from +140 up."]}}